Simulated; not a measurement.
{"formula": "Ba2PbIrO6", "space_group": "C2/m", "property": "band gap", "method": {"name": "HSE06, without phonons or spin–orbit coupling", "program": "dft", "known_error": "In our one test on a magnet of a 4d or 5d metal HSE06's gap was about 2 eV wider than the measured one, and in 44 magnetic insulators of 3d metals it missed by 0.7 eV on average."}, "notes": ["Whether the gap is direct is judged in the zone of the magnetic cell, which is twice as large as the crystal's primitive cell and folds its bands.", "Spin–orbit coupling, which is left out, may narrow or close this gap.", "In our tests on 186 insulators with lead, it took 0.3 eV off the gap in the median, and up to 1.4.", "HSE06 with spin–orbit coupling isn't set up here for magnets.", "The remaining notes are on the crystal's structure and ground state.", "The ground state's two gaps alone don't show whether spin–orbit coupling has inverted the bands.", "The magnetic orders were compared without spin–orbit coupling, which is strong on Ir, and can change which is lowest.", "r²SCAN can choose the wrong magnetic order, or give one to a crystal that really has none."], "caution": "Some of these results are doubtful; see the notes after them.", "structure": {"cell": {"a": 10.423, "b": 6.004, "c": 6.185, "beta": 124.68}, "sites": [["Ba", "4i", 0.2459, 0, 0.7393], ["Pb", "2a", 0, 0, 0], ["Ir", "2d", 0, 0.5, 0.5], ["O", "4i", 0.2816, 0, 0.2068], ["O", "8j", 0.0432, 0.2726, 0.327]], "relaxed_in": "r²SCAN", "starting_structure": "a calculated one, made by putting other elements into a structure from the Materials Project or the Crystallography Open Database and relaxing it with the learned potential PET-OMat"}, "values": {"band_gap_eV": 0.89, "gap_type": "indirect, but nearly direct", "least_direct_gap_eV": 0.92, "band_gap_with_spin_orbit_eV": null}, "ground_state": {"method": "r²SCAN", "program": "dft", "energy_above_hull_meV_per_atom": 32, "band_gap_eV": 0.38, "band_gap_with_spin_orbit_eV": 0.25, "magnetic_order": "antiferromagnetic"}, "notes_on_the_results": {"notes": ["HSE06 can hold up moments and open a false gap in a compound of a 4d or 5d metal that is really a metal, as many ruthenates and molybdates are."]}, "run_times": {"this_property": ["HSE06 single point with band energies (20 atoms, 24 k-points, bands at 5 k-points, spin-polarised): 69 s on 16 vCPUs (Intel Xeon).", "PBEsol+U single point (20 atoms, 8 k-points, spin-polarised): 12 s on 4 vCPUs (Intel Xeon).", "HSE06 single point (20 atoms, 24 k-points, spin-polarised): 42 s on 16 vCPUs (Intel Xeon).", "Together these used 30 vCPU-minutes."]}}